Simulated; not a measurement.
{"formula": "RbCaI3", "space_group": "Cmcm", "property": "effective masses", "method": {"name": "r²SCAN+rVV10 without spin–orbit coupling or phonons, as the bare bands' conductivity masses, averaged over each edge's carriers at 300 K", "program": "The DFT code and BoltzTraP2 26.3.1", "known_error": "In our tests against HSE06 with spin–orbit coupling, r²SCAN's mean masses were 8% off for the electrons of 12 semiconductors and 13% off for the holes of nine, which were mostly too light."}, "notes": ["A carrier's mass is the harmonic mean over directions.", "The distance to the next band is the least at one k-point, among the states within 0.1 eV of the edge.", "Spin–orbit coupling on its heavy atoms can change the masses markedly.", "Coordinates of k are in the reciprocal axes of the conventional cell.", "The remaining notes are on the crystal's structure and ground state.", "The gap of a halide in r²SCAN+rVV10 is typically 25 to 35% too narrow, by our tests.", "With spin–orbit coupling a gap in r²SCAN+rVV10 is usually too narrow, so it needn't be nearer the real one than the gap without."], "values": {"electron_mass_mₑ": 0.67, "electron_masses_by_direction_mₑ": {"along a": 0.37, "along b": 0.81, "along c": 1.8}, "electron_density_of_states_mass_mₑ": 0.79, "effective_density_of_conduction_states_at_300_K_per_cm3": 1.7e+19, "conduction_bottom_at": "zone-boundary point k = (0, 1, 0)", "distance_to_the_next_conduction_band_eV": 0.1, "hole_mass_mₑ": 1.8, "hole_masses_by_direction_mₑ": {"along a": 1.1, "along c": 2.2, "along b": 3.1}, "hole_density_of_states_mass_mₑ": 1.9, "effective_density_of_valence_states_at_300_K_per_cm3": 6.8e+19, "valence_top_at": "Γ", "distance_to_the_next_valence_band_eV": 0.0}, "structure": {"cell": {"a": 4.579, "b": 15.204, "c": 11.758}, "sites": [["Rb", "4c", 0, 0.2519, 0.25], ["Ca", "4a", 0, 0, 0], ["I", "4c", 0, 0.9374, 0.25], ["I", "8f", 0, 0.3635, 0.5504]], "relaxed_in": "r²SCAN+rVV10", "starting_structure": "a calculated one from the Alexandria database"}, "ground_state": {"method": "r²SCAN+rVV10", "program": "dft", "energy_above_hull_meV_per_atom": 0, "magnetic_order": "none"}, "run_times": {"this_property": ["r²SCAN+rVV10 single point with band energies, 6 runs (10 atoms, 24 k-points): from 5 s (bands at 34 k-points) to 18 s (bands at 146 k-points) on 16 vCPUs, summing to 73 s.", "BoltzTraP2, band interpolation and Boltzmann transport (10 atoms, 7 bands, 542 irreducible k-points): 10 s on 4 vCPUs (Intel Xeon).", "Together these used 20 vCPU-minutes."]}}